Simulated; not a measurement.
{"formula": "SrPd2Ag4", "space_group": "I4/mmm", "property": "relaxed structure and formation energy", "method": {"name": "r²SCAN", "program": "dft", "known_error": "On alloys and other crystals with few anions or none in our tests, it missed measured formation enthalpies by 0.05 eV per atom and volumes by 1.5% on average. Its competing phases and elements may have used any of our builds. Put on one zero, their energies agreed within 0.13 meV per atom in nine of ten, but about one magnetic run in fifty ended in another state."}, "notes": ["A learned potential took the relaxation's first steps, and DFT finished it. No distortion of lower symmetry was looked for, except any that an order of spins or orbitals brings, so the crystal may be unstable against one.", "The hull is built from a list of measured and predicted phases of these elements, in the same method. Most of those were relaxed by a learned potential and then loosely by DFT, which in a few left the potential's cell as it was.", "In our tests the cohesive energies of 22 transition metals missed by 0.4 eV per atom on average, and a compound carries its elements' errors in proportion.", "The states at the Fermi level are averaged over about 0.1 eV.", "The formation energy is relative to fcc Sr (ferromagnetic in r²SCAN, unlike the real metal; the moments lower that metal by about 8 meV per Sr atom), fcc Pd (ferromagnetic in r²SCAN, unlike the real metal; the moments lower that metal by about 10 meV per Pd atom) and fcc Ag.", "Our list of phases has no other structure of this formula, so none was compared."], "structure": {"cell": {"a": 7.012, "c": 5.461}, "sites": [["Sr", "2a", 0, 0, 0], ["Pd", "4d", 0, 0.5, 0.25], ["Ag", "8h", 0.3033, 0.3033, 0]], "relaxed_in": "r²SCAN", "before_relaxation": {"source": "a calculated one from the Alexandria database", "space_group": "I4/mmm", "cell": {"a": 7.075, "c": 5.549}, "sites": [["Sr", "2a", 0, 0, 0], ["Pd", "4d", 0, 0.5, 0.25], ["Ag", "8h", 0.303, 0.303, 0]]}}, "values": {"formation_energy_eV_per_atom": -0.233, "energy_above_hull_meV_per_atom": 60, "cohesive_energy_eV_per_atom": 3.3, "band_gap_eV": 0.0, "states_at_fermi_level_per_eV_per_atom": 0.31, "unenhanced_sommerfeld_coefficient_mJ_per_K2_per_mol_of_atoms": 0.74, "density_g_per_cm3": 9.05, "volume_Å3_per_atom": 19.18, "magnetic_order": "none", "dimensions_of_bonding": 3, "is_polar": false, "nearest_neighbours_Å": {"Pd–Pd": 2.73, "Ag–Ag": 2.76, "Sr–Ag": 3.01}, "neighbours": {"Sr": "12 Ag (4 at 3.01 and 8 at 3.36 Å)", "Pd": "2 Pd at 2.73 Å and 8 Ag at 2.88 Å", "Ag": "4 Ag (2 at 2.76 and 2 at 2.93 Å), 4 Pd at 2.88 Å and 3 Sr (1 at 3.01 and 2 at 3.36 Å)"}, "shortest_distances_of_other_pairs_Å": {"Sr–Pd": 3.76}, "lowest_mixture_of_other_formulas": [{"formula": "SrPd2Ag3", "space_group": "Amm2", "share_of_atoms": 0.857, "formation_energy_eV_per_atom": -0.342, "structure_is_from": "our own calculations"}, {"formula": "Ag", "share_of_atoms": 0.143}], "energy_above_that_mixture_meV_per_atom": 60}, "notes_on_the_results": {"notes": ["No lower state came from starting with parallel spins."]}, "run_times": {"relaxation_and_ground_state": ["The learned potential PET-MAD, first guess at the structure, which DFT may not use (7 atoms): 10 s on 4 vCPUs (AMD EPYC).", "r²SCAN single point, 5 runs (7 atoms): from 8 s (256 k-points, light settings) to 12 s (9×9×9 k-mesh) on 4 vCPUs (AMD EPYC), summing to 51 s.", "r²SCAN relaxation (7 atoms, 7×7×7 k-mesh, 5 steps): 15 s on 4 vCPUs (AMD EPYC).", "r²SCAN single point with band energies (7 atoms, 7×7×7 k-mesh, bands at 150 k-points): 18 s on 4 vCPUs (AMD EPYC).", "Together these used 6.3 vCPU-minutes."]}}